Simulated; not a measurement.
{"formula": "Ag4SeF2", "space_group": "Fdd2", "property": "optical response and colour of a metal", "method": {"name": "r²SCAN", "program": "dft", "known_error": "In our tests on 21 metals, its reflectance near 633 nm missed the measured one by 4 percentage points in the median, but by 19 to 28 in copper, TiN and AuAl₂, and in an earlier test by 38 in VN."}, "notes": ["The spectrum is that of independent particles, without local fields or spin–orbit coupling. The free electrons' damping isn't calculated, but taken as 0.1 eV. The transitions between bands are smeared by 0.1 eV, and their lifetimes, which would smooth peaks and dips, are left out.", "A reflectance is a flat surface's at normal incidence, and the colour is that of its mirror reflection in daylight. They and ε are means over polarisations. The film is free-standing and has that mean ε, and the sunlight is AM1.5G. The sphere is far smaller than the wavelength, and a value for a range is a mean over photon energy. The dip is the lowest clear local minimum from 390 to 750 nm, and its place is only rough.", "r²SCAN puts the filled d bands of Ag too high, so any transitions from them begin too low, in a true metal by some tenths of an eV.", "The remaining notes are on the crystal's structure and ground state.", "r²SCAN puts Cu's and Ag's filled d levels too high, so such a compound's gap is typically 0.6 to 1.1 eV too narrow, and can close."], "caution": "Some of these results are doubtful; see the notes after them.", "structure": {"cell": {"a": 9.685, "b": 13.895, "c": 7.446}, "sites": [["Ag", "16b", 0.0835, 0.0901, 0], ["Ag", "16b", 0.1172, 0.1652, 0.6313], ["Se", "8a", 0, 0, 0.7146], ["F", "16b", 0.1121, 0.0766, 0.3107]], "relaxed_in": "r²SCAN", "starting_structure": "a calculated one from the Alexandria database"}, "values": {"unscreened_plasma_energy_of_free_electrons_eV": null, "polarisation_of_plasmon_and_onset": "none, as they are those of the mean ε", "lowest_plasmon_eV": null, "interband_onset_eV": null, "reflectance_percent": {"450 nm": 20, "550 nm": 22, "633 nm": 27, "650 nm": 27}, "permittivity_at_633_nm": {"ε1": 5.9, "ε2": 5.7}, "dip_in_reflectance": {"wavelength_nm": 500, "reflectance_percent": 19}, "interband_ε2": {"0.5 eV": 3.1, "0.75 eV": 3.0, "1 eV": 3.3, "1.25 eV": 3.5, "1.5 eV": 3.8, "2 eV": 5.5, "3 eV": 2.4, "5 eV": 5.4}, "colour_CIELAB": {"L*": 54, "a*": 7, "b*": 4, "C*": 8}, "sunlight_absorbed_by_an_opaque_piece_percent": 75, "daylight_through_a_10_nm_film_percent": 66, "width_of_hyperbolic_range_eV": 0.0, "absorption_of_a_small_sphere_in_water_um2_per_um3": {"400 to 700 nm": 8.2, "700 to 1350 nm": 3.6}, "mean_interband_ε2_from_800_to_2500_nm": 3.3}, "ground_state": {"method": "r²SCAN", "program": "dft", "energy_above_hull_meV_per_atom": 16, "magnetic_order": "none"}, "notes_on_the_results": {"notes": ["In this method it is a semimetal, whose few free carriers depend on how the Fermi level is smeared. Their plasma energy comes out under 0.1 eV, which is too rough to count as a value, and the plasmon gets none either.", "Up to 8 eV, the mean ε₂ of the transitions between bands has local peaks of 5.8 at 1.9 eV, 6.7 at 3.5 eV and 5.7 at 5.2 eV. It is already over 1 at 0.3 eV, the lowest energy that is looked at, so no onset is given.", "At 633 nm, by axis, ε is 5.8 + 3.7i along a, 5.6 + 11i along b and 6.2 + 2.7i along c. Depending on the polarisation, it reflects 22% along a, 38% along b and 21% along c, a contrast of 17 points.", "Between 0.5 and 5 eV, a small sphere of it in water absorbs with its most prominent peak at 2.24 eV, where its cross-section for each volume is 11 μm² per μm³ and ε is 2.9 + 5.0i for the polarisation that absorbs most. By 5 eV that cross-section has risen further, to 38. The sphere's plasmon needs ε₁ near −3.5 and a small ε₂."]}, "run_times": {"this_property": ["r²SCAN single point with independent-particle optics (14 atoms, 245 k-points, 74 empty bands): 28 min on 16 vCPUs (AMD EPYC)."]}}